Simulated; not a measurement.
{"formula": "Hf2Zr8MnSb5", "space_group": "I422", "property": "electric field gradients and quadrupole couplings", "method": {"name": "r²SCAN", "program": "dft", "known_error": "In our tests on 74 crystals, none a known magnet or with a U, 83 quadrupole couplings lay typically 10% from the measured ones, but small ones can be far off, and in four salts with nearly degenerate d orbitals Fe's Mössbauer splittings were mostly 1.6 to 3 times too large."}, "notes": ["The gradients are for atoms at rest. Vzz is the tensor's principal value of largest size. A coupling is the size of eQVzz/h, for the isotope's tabulated quadrupole moment Q (Stone, IAEA, INDC(NDS)-0833, 2021). A site's number counts its element's sites in the structure's order.", "Spin–orbit coupling is left out, which can move the gradients at and beside Hf and Sb. In our tests it moved some heavy elements' by next to nothing, and Bi's in Bi₂Se₃ by over half.", "The gradients are those of the magnetic state, whose order, uneven filling of the orbitals or slight distortion can give a site a gradient or an asymmetry that the structure's symmetry forbids. Where it makes a site's atoms differ, the largest is given. An NQR line leaves out the hyperfine field of that order, which would split it.", "The remaining notes are on the crystal's structure and ground state.", "r²SCAN can give a metal moments that are too large, or that the real one lacks, and can choose the wrong order."], "caution": "Some of these results are doubtful; see the notes after them.", "structure": {"cell": {"a": 11.154, "c": 5.579}, "sites": [["Hf", "4c", 0, 0.5, 0], ["Zr", "16k", 0.0777, 0.2186, 0.2429], ["Mn", "2a", 0, 0, 0], ["Sb", "2b", 0, 0, 0.5], ["Sb", "8j", 0.162, 0.662, 0.25]], "relaxed_in": "r²SCAN", "starting_structure": "a calculated one, made by putting other elements into a structure from the Materials Project or the Crystallography Open Database and relaxing it with the learned potential PET-OMat"}, "values": {"sites": {"Hf": {"Vzz_1e21_V_per_m2": 2.66, "asymmetry": 0.84, "isotope": "177Hf", "quadrupole_coupling_size_MHz": 217, "highest_NQR_line_MHz": 43.0}, "Zr": {"Vzz_1e21_V_per_m2": -4.55, "asymmetry": 0.4, "isotope": "91Zr", "quadrupole_coupling_size_MHz": 19.4, "highest_NQR_line_MHz": 5.64}, "Mn": {"Vzz_1e21_V_per_m2": 4.6, "asymmetry": 0.0, "isotope": "55Mn", "quadrupole_coupling_size_MHz": 36.7, "highest_NQR_line_MHz": 11.0}, "Sb1": {"Vzz_1e21_V_per_m2": 3.49, "asymmetry": 0.0, "Vzz_axis": "along c (towards a neighbouring Mn)", "isotope": "121Sb", "quadrupole_coupling_size_MHz": 45.8, "highest_NQR_line_MHz": 13.7}, "Sb2": {"Vzz_1e21_V_per_m2": 11.8, "asymmetry": 0.71, "Vzz_axis": "at 62° to its shortest bond (to Hf)", "isotope": "121Sb", "quadrupole_coupling_size_MHz": 155, "highest_NQR_line_MHz": 42.9}}}, "ground_state": {"method": "r²SCAN", "program": "dft", "energy_above_hull_meV_per_atom": 5, "magnetic_order": "antiferromagnetic"}, "notes_on_the_results": {"notes": ["By Löwdin's projections, Sb1's p orbital along the axis of Vzz holds 1.26 electrons, and the two across it 1.25 each on average; Sb2's p orbital along the axis of Vzz holds 1.21 electrons, and the two across it 1.26 each on average. These counts move charge from anions to cations, so they compare only between sites with like neighbours, and to about 0.03 electron. In our tests an imbalance of under 0.2 electron followed the gradient poorly.", "At Hf, Zr and Mn, a coarser mesh of k-points may change the gradient by up to a quarter, or by 0.04 × 10²¹ V/m² where it is small.", "Where the asymmetry is near 1, Vzz's sign and axis say little."]}, "run_times": {"this_property": ["r²SCAN single point with electric field gradients, 2 runs (32 atoms, spin-polarised): 3.0 min (72 k-points) and 4.9 min (160 k-points) on 16 vCPUs (AMD EPYC).", "r²SCAN single point (32 atoms, 160 k-points, spin-polarised): 5.5 min on 16 vCPUs (AMD EPYC).", "Together these used 3.6 vCPU-hours."]}}